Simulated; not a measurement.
{"formula": "La2Ag5Zn5", "space_group": "Pmmm", "property": "Bader charges", "method": {"name": "r²SCAN, with Bader's analysis of the density", "program": "our DFT code", "known_error": "In our tests on over 100 crystals, our DFT code's and VASP's mean charges of an element differed by 0.01 e in the median, and by about 0.3 e at most, in perchlorates, where our DFT code's match a calculation with all the electrons."}, "notes": ["Sites are numbered by element in the order of the structure's list, and are given only where an element's atoms differ by 0.05 e or more.", "A Bader charge is not an oxidation state: in a salt it's usually smaller, and in an alloy it also counts how the atoms share the space.", "Our own script averages the atoms' charges, and gives any maximum of the density on a bond between two like atoms of a non-metal or metalloid to those atoms.", "Electrons between the atoms, as in an electride, count as an atom's unless the density has a maximum there."], "values": {"mean_charges_e": {"La": 1.48, "Ag": -0.53, "Zn": -0.06}, "charges_of_unlike_sites_e": {"Zn1": -0.13, "Zn2": 0.0, "Zn3": -0.08}, "mean_basin_volumes_Å3": {"La": 24.0, "Ag": 21.3, "Zn": 16.1}}, "structure": {"cell": {"a": 4.311, "b": 5.681, "c": 9.579}, "sites": [["La", "1a", 0, 0, 0], ["La", "1g", 0, 0.5, 0.5], ["Ag", "1d", 0.5, 0, 0.5], ["Ag", "4v", 0.5, 0.2505, 0.2433], ["Zn", "1f", 0.5, 0.5, 0], ["Zn", "2q", 0, 0, 0.3343], ["Zn", "2r", 0, 0.5, 0.1564]], "relaxed_in": "r²SCAN", "starting_structure": "a calculated one from the Alexandria database"}, "ground_state": {"method": "r²SCAN", "program": "our DFT code", "energy_above_hull_meV_per_atom": 23, "magnetic_order": "none"}, "notes_on_the_results": {"notes": ["The remaining notes are on the crystal's structure and ground state.", "Another structure of this formula, one from Alexandria in space group Pmmm too but with its atoms arranged differently, lies 19 meV per atom below the crystal."]}, "run_times": {"this_property": ["Our DFT code, r²SCAN single point with Bader charges (12 atoms, 378 k-points): 28 s on 16 vCPUs (Intel Xeon)."]}}